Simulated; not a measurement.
{"material": "amorphous SiO₂/largely crystalline HfO₂ with an oxide layer of 75% Ca and 25% Sr", "family": "dipole layers between amorphous silica and largely crystalline hafnia", "design": {"dopant": "Sr", "codopant": "Ca", "share": 75}, "added_cations_1e14_per_cm2": {"Ca": 5.44, "Sr": 1.81}, "method": "Learned potentials made this structure. NEP89 quenched the two films, and PET-MAD relaxed them, and then, with every mass set to 25 u, melted the middle of the stack at 5000 K, held it at 3200 K for 4.5 ps, cooled it to 1400 K in 9 ps and then to 100 K, and relaxed it. r²SCAN at 500 eV (PAW, Γ point, dipole correction) then relaxed it for up to 12 steps, towards 0.12 eV/Å. Atoms tagged 0 stayed where the potentials put them, and those tagged 2 moved as one body. The undoped stacks' and crystalline oxides' values were calculated beforehand in the DFT code, with the same PAW files. A threshold shift is the vacuum step of a blank, which is the same stack with a layer of HfO₂, less this stack's.", "check_against_measurements": "This method missed its check: for six elements, differences between mean shifts were 0.32 V off, where 0.25 was allowed and predicting no change gives 0.44. That supports a large change's direction, and not its size. The other quantities are unchecked. No measured shift was compared for Ca. Measured with Sr alone, in other stacks: the most negative of five caps of unknown dose (Kirsch et al., Applied Physics Letters, 2008), whose shifts were 0.25 to 0.6 V in size (Sivasubramani et al., VLSI Symposium 2007).", "limits": "There is no silicon channel, gate metal or fixed charge, and the layer was put at the interface by hand. The potentials have no explicit long-range electrostatics. PET-MAD's energies favour large dipoles more than r²SCAN's do, so it probably exaggerates differences between layers. The slab's free faces can set its gap. The melt's height is fixed by an assumed volume for each oxide, which the added thickness mostly repeats.", "note": "This is one small glass. Its step scatters from glass to glass by 0.6 to 1.2 V, depending on the layer, so only the mean of many is a prediction. A state's shares are as the DFT code divides it among the atoms, and another division would give other shares.", "zero_of_the_shifts": "The blank only adds HfO₂ to HfO₂, which should shift nothing, yet its vacuum step lies 0.26 ± 0.05 V from that of the stack with no layer, for an unknown cause. So the zero of these shifts is unsure by about that much, and those from the blank were mostly more negative than the measured ones.", "threshold_shift_of_all_cells_V": {"mean": -0.994, "standard_error": 0.088, "cells": 128, "mean_from_the_stack_with_no_layer": -0.729}, "r2SCAN": {"vacuum_step_hafnia_less_silica_eV": -0.947, "slab_gap_eV": 3.921, "highest_filled_state_shares": {"Si": 0.02, "O": 0.95, "Hf": 0.0, "Ca": 0.02, "Sr": 0.01}, "lowest_empty_state_shares": {"Si": 0.0, "O": 0.39, "Hf": 0.61, "Ca": 0.0, "Sr": 0.0}, "threshold_shift_V": -0.832, "largest_force_left_eV_per_angstrom": 0.101, "dopants": {"Ca": {"effective_coordination_number": 4.24, "oxygen_bond_angstrom": 2.299, "share_of_its_oxygens_on_Si": 0.56, "share_of_its_oxygens_on_Hf": 0.44}, "Sr": {"effective_coordination_number": 4.94, "oxygen_bond_angstrom": 2.488, "share_of_its_oxygens_on_Si": 0.33, "share_of_its_oxygens_on_Hf": 0.67}}, "Si_O_Si_bridges": 45, "oxygens_on_one_Si": 7, "O_O_bonds": 0}, "structure_from_the_learned_potentials": {"cell_angstrom": [10.5, 10.5, 29.0], "elements": "Si O O Si O O O O O O O O O O Si O O O O Si O Si O Si O O O Si O O Si O Si Si O O O O O Si O O Si Si Si Si Si O O O O O O Si Si O O O Si Si Si Si O O O O O O Si Si O O O O O Hf O O Hf Hf O O O Hf Hf O Hf O Hf O O Hf O O O O O O O O O O Hf Hf O Hf O Hf Hf Hf O O Hf O O O O O O O O Hf O O O O O O Hf O O Hf O Hf Hf O Hf O Hf Hf Hf O O O O Ca O Sr Ca O O Sr O Ca Ca Ca O O Ca O", "tags": "0110000011001011011111110101001001100110111010111110011011000011000001101222211212122212221112222212212111211111211122111211212112221111222121221111111111111111", "positions_angstrom": [[5.218, 5.362, 8.205], [2.232, 3.895, 10.499], [7.966, 3.858, 9.426], [4.324, 3.213, 6.316], [1.137, 1.319, 6.132], [6.629, 0.207, 6.335], [0.399, 10.289, 8.286], [4.559, 6.758, 7.646], [1.576, 1.382, 10.254], [2.155, 10.222, 12.357], [2.836, 3.386, 5.674], [2.194, 7.564, 6.862], [0.356, 7.888, 10.253], [7.838, 1.337, 8.452], [1.412, 2.84, 9.554], [9.901, 5.509, 10.406], [4.456, 1.588, 6.445], [9.218, 9.712, 9.982], [5.762, 8.402, 9.947], [6.749, 0.023, 13.168], [5.663, 5.756, 9.726], [4.654, 9.583, 9.639], [4.211, 10.22, 11.038], [5.717, 2.785, 11.874], [0.028, 6.51, 5.714], [5.598, 9.425, 12.934], [10.154, 7.907, 7.867], [9.561, 6.985, 10.999], [5.563, 3.87, 5.44], [4.366, 4.037, 7.739], [1.374, 1.005, 11.839], [4.326, 9.26, 6.494], [7.028, 4.199, 6.142], [9.429, 4.512, 9.223], [8.015, 7.187, 10.487], [3.38, 8.829, 8.858], [7.637, 2.713, 6.35], [2.423, 4.981, 12.94], [3.817, 0.127, 14.122], [1.472, 2.885, 6.411], [6.568, 4.049, 12.422], [8.003, 9.955, 12.266], [6.373, 7.019, 10.543], [0.607, 7.782, 6.544], [2.626, 3.641, 12.093], [0.201, 0.11, 6.665], [9.018, 0.199, 11.247], [7.819, 5.883, 13.886], [1.701, 2.396, 12.631], [6.161, 1.514, 12.792], [3.368, 8.224, 13.014], [1.792, 2.91, 8.002], [9.182, 0.542, 6.354], [6.416, 5.492, 13.199], [7.548, 2.319, 9.708], [9.522, 5.233, 7.763], [6.038, 2.449, 10.311], [10.334, 0.546, 12.112], [10.381, 8.952, 9.099], [7.81, 1.194, 6.85], [5.103, 0.162, 6.886], [3.623, 8.076, 7.433], [10.353, 3.217, 9.464], [8.407, 1.639, 10.887], [5.194, 0.178, 8.494], [0.514, 9.245, 5.83], [6.644, 5.122, 7.437], [0.252, 3.848, 5.938], [9.777, 5.136, 6.176], [3.847, 9.784, 12.682], [4.158, 3.08, 12.122], [8.309, 4.967, 5.454], [0.089, 4.62, 19.831], [5.359, 8.434, 21.735], [5.36, 5.716, 21.551], [1.862, 6.97, 23.132], [1.862, 5.716, 21.551], [6.846, 1.635, 19.219], [8.886, 6.07, 19.432], [5.357, 1.714, 23.124], [8.605, 9.908, 17.775], [3.607, 0.422, 23.489], [3.63, 3.219, 16.219], [7.108, 9.552, 22.021], [0.11, 4.307, 22.038], [1.856, 3.19, 21.742], [3.61, 8.263, 17.81], [7.106, 2.862, 23.558], [8.856, 1.715, 23.126], [8.859, 3.193, 21.745], [0.132, 10.104, 19.576], [3.403, 3.394, 18.144], [3.938, 1.598, 18.93], [7.108, 8.116, 23.554], [1.852, 0.466, 21.537], [8.863, 5.721, 21.557], [8.856, 0.468, 21.538], [1.861, 8.437, 21.734], [0.039, 7.23, 19.726], [0.107, 2.861, 23.56], [5.357, 0.464, 21.536], [1.853, 4.791, 17.793], [3.609, 4.304, 22.031], [2.061, 0.488, 19.265], [1.67, 7.446, 17.871], [5.356, 5.863, 19.387], [3.611, 8.118, 23.553], [1.748, 6.08, 19.441], [7.245, 3.332, 18.24], [0.119, 3.582, 17.892], [7.099, 7.033, 19.443], [3.533, 4.538, 19.91], [5.36, 6.968, 23.133], [8.779, 4.718, 17.832], [3.594, 7.015, 19.489], [1.546, 2.264, 18.515], [7.106, 0.42, 23.493], [3.612, 5.673, 23.506], [5.351, 9.683, 17.725], [7.104, 9.702, 19.926], [2.149, 9.949, 17.593], [3.61, 9.553, 22.017], [7.189, 4.557, 19.948], [10.268, 3.263, 16.011], [7.11, 5.673, 23.511], [5.383, 4.227, 18.118], [8.86, 8.439, 21.743], [3.6, 9.71, 19.886], [8.669, 0.502, 19.421], [5.36, 3.189, 21.739], [0.117, 5.674, 23.514], [1.856, 1.714, 23.125], [9.21, 2.153, 18.441], [5.362, 0.257, 19.422], [7.062, 8.285, 17.679], [7.1, 8.035, 15.787], [0.111, 9.555, 22.019], [0.104, 0.42, 23.494], [8.862, 6.972, 23.139], [0.025, 8.621, 17.818], [7.109, 4.307, 22.036], [10.456, 9.089, 15.84], [3.607, 2.862, 23.554], [0.114, 8.118, 23.553], [5.332, 7.065, 17.699], [8.486, 4.528, 15.514], [6.034, 6.671, 12.086], [5.214, 1.598, 15.404], [5.192, 7.823, 14.572], [7.244, 2.812, 16.325], [10.009, 7.228, 12.507], [9.103, 1.027, 15.935], [7.296, 0.152, 14.656], [8.774, 8.071, 14.332], [3.234, 5.144, 15.166], [2.114, 9.421, 15.024], [3.404, 7.8, 15.904], [8.986, 7.336, 17.704], [1.887, 7.01, 11.982], [5.213, 5.517, 14.266]]}, "structure_after_r2SCAN": {"cell_angstrom": [10.5, 10.5, 29.0], "elements": "Si O O Si O O O O O O O O O O Si O O O O Si O Si O Si O O O Si O O Si O Si Si O O O O O Si O O Si Si Si Si Si O O O O O O Si Si O O O Si Si Si Si O O O O O O Si Si O O O O O Hf O O Hf Hf O O O Hf Hf O Hf O Hf O O Hf O O O O O O O O O O Hf Hf O Hf O Hf Hf Hf O O Hf O O O O O O O O Hf O O O O O O Hf O O Hf O Hf Hf O Hf O Hf Hf Hf O O O O Ca O Sr Ca O O Sr O Ca Ca Ca O O Ca O", "tags": "0110000011001011011111110101001001100110111010111110011011000011000001101222211212122212221112222212212111211111211122111211212112221111222121221111111111111111", "positions_angstrom": [[5.218, 5.362, 8.205], [2.131, 3.856, 10.506], [7.92, 3.859, 9.427], [4.324, 3.213, 6.316], [1.137, 1.319, 6.132], [6.629, 0.207, 6.335], [0.399, 10.289, 8.286], [4.559, 6.758, 7.646], [1.486, 1.342, 10.237], [2.05, 10.157, 12.306], [2.836, 3.386, 5.674], [2.194, 7.564, 6.862], [0.312, 7.875, 10.246], [7.838, 1.337, 8.452], [1.349, 2.798, 9.536], [9.896, 5.476, 10.371], [4.456, 1.588, 6.445], [9.19, 9.714, 9.933], [5.734, 8.408, 9.957], [6.597, -0.139, 13.021], [5.63, 5.753, 9.725], [4.636, 9.59, 9.624], [4.096, 10.264, 10.965], [5.605, 2.669, 11.769], [0.028, 6.51, 5.714], [5.477, 9.267, 12.692], [10.154, 7.907, 7.867], [9.511, 6.95, 10.945], [5.563, 3.87, 5.44], [4.366, 4.037, 7.739], [1.275, 0.944, 11.815], [4.326, 9.26, 6.494], [7.028, 4.199, 6.142], [9.394, 4.482, 9.201], [7.988, 7.166, 10.395], [3.38, 8.829, 8.858], [7.637, 2.713, 6.35], [2.355, 4.866, 12.947], [3.74, -0.194, 14.066], [1.472, 2.885, 6.411], [6.465, 3.926, 12.299], [7.897, 9.884, 12.146], [6.348, 7.017, 10.529], [0.607, 7.782, 6.544], [2.537, 3.542, 12.088], [0.201, 0.11, 6.665], [8.936, 0.176, 11.205], [7.827, 5.625, 13.742], [1.591, 2.321, 12.623], [6.031, 1.372, 12.653], [3.262, 8.062, 12.711], [1.792, 2.91, 8.002], [9.182, 0.542, 6.354], [6.378, 5.352, 13.11], [7.501, 2.316, 9.692], [9.522, 5.233, 7.763], [5.956, 2.399, 10.203], [10.234, 0.503, 12.1], [10.381, 8.952, 9.099], [7.81, 1.194, 6.85], [5.103, 0.162, 6.886], [3.623, 8.076, 7.433], [10.29, 3.163, 9.4], [8.336, 1.635, 10.888], [5.194, 0.178, 8.494], [0.514, 9.245, 5.83], [6.644, 5.122, 7.437], [0.252, 3.848, 5.938], [9.777, 5.136, 6.176], [3.721, 9.643, 12.535], [4.048, 2.939, 12.06], [8.309, 4.967, 5.454], [-0.149, 4.234, 19.568], [5.117, 8.032, 21.45], [5.118, 5.313, 21.265], [1.62, 6.568, 22.847], [1.619, 5.314, 21.265], [6.61, 1.231, 18.882], [8.652, 5.678, 19.156], [5.115, 1.312, 22.838], [8.372, 9.524, 17.516], [3.365, 0.019, 23.203], [3.392, 2.975, 15.97], [6.866, 9.15, 21.735], [-0.133, 3.905, 21.753], [1.614, 2.788, 21.456], [3.39, 7.889, 17.581], [6.864, 2.46, 23.273], [8.614, 1.312, 22.841], [8.617, 2.791, 21.46], [-0.097, 9.717, 19.285], [3.155, 3.011, 17.881], [3.701, 1.197, 18.617], [6.866, 7.714, 23.269], [1.61, 0.064, 21.252], [8.621, 5.319, 21.271], [8.614, 0.066, 21.252], [1.619, 8.034, 21.449], [-0.207, 6.848, 19.466], [-0.135, 2.459, 23.274], [5.115, 0.062, 21.251], [1.612, 4.434, 17.54], [3.367, 3.902, 21.745], [1.841, 0.105, 18.989], [1.445, 7.088, 17.631], [5.126, 5.45, 19.104], [3.368, 7.716, 23.268], [1.514, 5.703, 19.179], [7.05, 2.956, 17.96], [-0.092, 3.195, 17.651], [6.859, 6.633, 19.177], [3.298, 4.142, 19.631], [5.118, 6.566, 22.848], [8.583, 4.343, 17.546], [3.37, 6.618, 19.23], [1.321, 1.874, 18.249], [6.864, 0.018, 23.208], [3.37, 5.271, 23.22], [5.11, 9.268, 17.481], [6.86, 9.308, 19.637], [1.946, 9.589, 17.315], [3.368, 9.151, 21.731], [6.977, 4.16, 19.663], [10.116, 2.832, 15.774], [6.868, 5.271, 23.225], [5.165, 3.804, 17.865], [8.618, 8.037, 21.457], [3.363, 9.309, 19.599], [8.42, 0.118, 19.146], [5.117, 2.787, 21.454], [-0.125, 5.272, 23.228], [1.614, 1.312, 22.84], [8.985, 1.778, 18.2], [5.123, -0.12, 19.143], [6.823, 7.912, 17.445], [6.871, 7.761, 15.553], [-0.131, 9.153, 21.733], [-0.138, 0.018, 23.208], [8.62, 6.569, 22.854], [-0.212, 8.244, 17.599], [6.867, 3.905, 21.75], [10.271, 8.765, 15.643], [3.365, 2.46, 23.269], [-0.128, 7.715, 23.267], [5.088, 6.649, 17.422], [8.399, 4.118, 15.236], [6.063, 6.616, 12.069], [5.028, 1.467, 15.158], [5.0, 7.706, 14.338], [7.082, 2.502, 16.046], [9.94, 7.14, 12.457], [8.937, 0.66, 15.704], [7.044, -0.068, 14.537], [8.659, 7.741, 14.272], [3.18, 5.047, 15.121], [1.923, 9.193, 14.874], [3.175, 7.463, 15.65], [8.755, 6.954, 17.428], [1.763, 6.769, 11.892], [5.174, 5.376, 14.161]]}, "run_times": ["melt and quench of 2 cells with the learned potential PET-MAD, 64 runs (160 atoms): 1,913 to 5,039 s each on 4 vCPUs (AMD EPYC, Intel Xeon).", "r²SCAN relaxation, 128 runs (160 atoms): 140 to 830 s each on 16 vCPUs (AMD EPYC, Intel Xeon).", "HSE06 single point, 4 runs (160 atoms): 437 to 638 s each on 16 vCPUs (AMD EPYC)."]}